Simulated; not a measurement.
{"formula": "TlPaCl6", "space_group": "C2/m", "property": "band gap", "method": {"name": "HSE06, without phonons or spin–orbit coupling, but for the values that name the coupling", "program": "dft", "known_error": "In our three tests on gaps that end in an empty f level, HSE06 without spin–orbit coupling lay 0 to 1.1 eV above the measured optical gap."}, "notes": ["HSE06's band edges were sought on its k-mesh, at points where the ground state's bands lie at or near their edges, and where its own levels pointed to a narrower gap. So a place that symmetry doesn't fix is usually taken from those bands, and is only rough.", "The change that spin–orbit coupling makes to the gap is from HSE06 made self-consistent with it.", "In our tests on five halides of Tl or Pb, HSE06's gap with the coupling was 0.4 to 1.0 eV narrower than the measured one.", "Coordinates of k are in the reciprocal axes of the conventional cell.", "The remaining notes are on the crystal's structure and ground state.", "Few compounds of Pa have been made, so a missing competing phase is likelier than usual."], "caution": "The crystal's structure or ground state is in some doubt; see the notes after the results.", "values": {"band_gap_eV": 3.93, "gap_type": "indirect, but nearly direct", "valence_top_at": "Γ", "conduction_bottom_at": "near k = (0.75, 0, −0.6)", "least_direct_gap_eV": 3.95, "least_direct_gap_at": "Γ", "band_gap_with_spin_orbit_eV": 3.69, "gap_type_with_spin_orbit": "direct, or nearly so", "least_direct_gap_with_spin_orbit_eV": 3.69}, "structure": {"cell": {"a": 8.029, "b": 9.856, "c": 6.275, "beta": 103.24}, "sites": [["Tl", "2a", 0, 0, 0], ["Pa", "2d", 0, 0.5, 0.5], ["Cl", "4i", 0.2117, 0, 0.6044], ["Cl", "8j", 0.1144, 0.3198, 0.7869]], "relaxed_in": "r²SCAN+rVV10", "starting_structure": "a calculated one from the Alexandria database"}, "ground_state": {"method": "r²SCAN+rVV10", "program": "dft", "energy_above_hull_meV_per_atom": 0, "band_gap_eV": 2.61, "band_gap_with_spin_orbit_eV": 2.44, "magnetic_order": "none"}, "notes_on_the_results": {"notes": ["The remaining notes are on the crystal's structure and ground state.", "The crystal's relaxation moved far from the starting structure.", "The crystal's strongest bonds, judged by their lengths, formed layers before its relaxation, and now form a three-dimensional network."]}, "run_times": {"this_property": ["HSE06 single point with band energies, 2 runs (8 atoms): 35 s (18 k-points, bands at 1 k-point) and 94 s (48 k-points, bands at 4 k-points) on 16 vCPUs (Intel Xeon).", "HSE06+SOC single point with band energies (8 atoms, 18 k-points, bands at 1 k-point): 2.6 min on 16 vCPUs (Intel Xeon).", "Together these used 76 vCPU-minutes."]}}